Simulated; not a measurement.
{"formula": "Ba3Nb2O2(PO4)4", "space_group": "P-1", "property": "point defect", "of": {"defect": "W on Nb's site"}, "method": {"name": "r²SCAN supercell at one k-point, searched from several starting structures in PBEsol, corrected for its size, and set against HSE06's band edges", "program": "VASP 6.6.1, with our DFT code for the band edges and the permittivity, and pydefect 0.10.1 for the correction", "known_error": "Twenty donors' levels were 0.15 eV from measured ones on average, but the seven deeper than 0.1 eV were 0.4 off and the worst 1.4; formation energies were 0.5 eV off for Schottky and Frenkel pairs, nearly all in halides, and a like calculation of neutral oxygen vacancies was 0.8 eV off."}, "notes": ["Charges from +1 to −1 were calculated, in a supercell of 81 atoms whose images lie 11.1 Å apart. There, at one mean-value k-point, away from Γ, VASP relaxed ten defect structures with PBEsol, and then, with r²SCAN, the best at each charge that the defect held. A relaxation stops, often at its first step in the second functional, once it is predicted to gain under 4 meV more in the first or 8 meV in the second, and that gain is counted. One that runs out of steps may have up to 50 meV left. The size correction (after Kumagai and Oba) uses a static permittivity of 8.2 to 12.4 by axis.", "Only the nearest neighbours are listed, so longer bonds may be left out.", "The remaining notes are on the crystal's structure and ground state.", "In a wide-gap oxide of Ti, V, Nb, Ta, Mo or W, the gap in r²SCAN is typically 0 to 15% below the measured edge of absorption, by our tests."], "caution": "Some of these results are doubtful; see the notes after them.", "structure": {"cell": {"a": 4.943, "b": 8.986, "c": 9.564, "alpha": 87.42, "beta": 79.97, "gamma": 78.92}, "sites": [["Ba", "1a", 0, 0, 0], ["Ba", "2i", 0.5056, 0.7706, 0.4067], ["Nb", "2i", 0.2339, 0.6162, 0.7714], ["P", "2i", 0.2034, 0.6306, 0.1396], ["P", "2i", 0.3188, 0.1232, 0.2793], ["O", "2i", 0.034, 0.7525, 0.2406], ["O", "2i", 0.0462, 0.1871, 0.2169], ["O", "2i", 0.0652, 0.4902, 0.1396], ["O", "2i", 0.249, 0.0676, 0.4304], ["O", "2i", 0.232, 0.5691, 0.5956], ["O", "2i", 0.2558, 0.6919, 0.9878], ["O", "2i", 0.4677, 0.2608, 0.2865], ["O", "2i", 0.4881, 0.5718, 0.1913], ["O", "2i", 0.4935, 0.0011, 0.1797]], "relaxed_in": "r²SCAN", "starting_structure": "a measured one from the Crystallography Open Database"}, "values": {"stable_charges": null, "transition_levels": null}, "ground_state": {"method": "r²SCAN", "program": "our DFT code", "energy_above_hull_meV_per_atom": 0, "magnetic_order": "none"}, "notes_on_the_results": {"notes": ["The band edges are HSE06's, by our DFT code, 4.9 eV apart. Aligned by the mean electrostatic potential, HSE06's valence-band top lies 0.80 eV below r²SCAN's, and its conduction-band bottom 0.44 eV above r²SCAN's, whose gap is 3.66 eV with the supercell's settings. Unless it is said below, a deep level stays put while those edges move, so its depth changes by that edge's shift.", "The defect's levels aren't settled, since at a charge of −1 a run didn't finish or didn't settle.", "The study goes on without counting those runs of the defect, so none of the numbers below is settled. As the Fermi level rises through the gap, the defect's charge goes from +1 to 0, then −1. (+1/0) lies 3.13 eV above the valence-band top and 1.77 eV below the conduction-band bottom. (0/−1) lies 4.82 eV above the valence-band top and 0.07 eV below the conduction-band bottom. A missing state could only deepen the donor level.", "At a charge of +1, it has 6 O at 1.73 to 2.10 Å, where Nb had 6 O at 1.75 to 2.23 Å. At a charge of 0, with one unpaired electron and 83% of the atoms' spin on one W, it has 5 O at 1.74 to 2.02 Å, where Nb had 5 O at 1.75 to 2.02 Å. At a charge of −1, it has 5 O at 1.73 to 2.04 Å, where Nb had 5 O at 1.75 to 2.02 Å.", "Formation energy, not settled: −0.66 eV with the Fermi level in mid-gap (−3.11 eV at the valence-band top and −0.06 eV at the conduction-band bottom), under the conditions of growth that favour the defect most, with chemical potentials, counted from the elements at 0 K, of −0.07 eV for W and −2.48 eV for Nb, in equilibrium with solid Ba₂P₂O₇ from the Materials Project, solid NbO(PO₄) from the Materials Project, solid WP (structure by analogy) and solid BaW₈O₁₆(PO₄)₄ (structure by analogy). Where the energy is below zero, the defect would form until it had moved the Fermi level.", "At a charge of 0 the defect can capture a hole from the valence-band top, which frees 3.13 eV. Its luminescence isn't settled, since its levels aren't, so these numbers are only for information. The atoms then move, by 2.0 amu^½ Å in mass-weighted distance, and give 1.07 eV to phonons, so the emission peaks at 2.05 eV. Of that relaxation, 0.43 eV is the correction for the cell's size, mostly for the ions' polarisation beyond it. The motion and its forces are only those within the cell. By the forces that set off that motion, the phonons' mean energy is 102 meV, and so the Huang–Rhys factor is 11. That makes the band 0.78 eV wide at half its height in the cold, and 0.80 eV at 300 K. The two states' parabolas cross 0.98 eV up, which is the classical barrier to capture without light. Any error in HSE06's gap passes into these energies.", "At a charge of −1 at least one starting structure didn't settle, or rearranged the whole cell, and is left out. Where W has a partly filled d or f shell, its levels are less sure, since r²SCAN misplaces such a shell. (0/−1) lies inside r²SCAN's own conduction band, and is in the gap only if it really stays put while that edge moves to HSE06's."]}, "run_times": {"this_property": ["Our DFT code, r²SCAN single point (27 atoms, 24 k-points): 17 s on 4 vCPUs (AMD EPYC).", "Our DFT code, HSE06 single point with band energies (27 atoms, 16 k-points, bands at 1 k-point): 2.6 min on 16 vCPUs (AMD EPYC).", "Our DFT code, r²SCAN single point with band energies (27 atoms, 54 k-points, bands at 4 k-points): 11 s on 16 vCPUs (AMD EPYC).", "Our DFT code, r²SCAN DFPT Γ-point phonons, permittivity and Born charges with their ground state (27 atoms, 24 k-points, further k-points of its own for the field's response): 68 s on 16 vCPUs (AMD EPYC).", "pydefect, finite-size charge corrections, 11 runs: 2 to 3 s each on 4 vCPUs (AMD EPYC), summing to 25 s.", "Its runs, timed or not, include those on the perfect crystal, and any on an element, but not those behind its hull of competing phases."]}}